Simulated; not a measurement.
{"formula": "BaCaAgAu", "space_group": "Amm2", "property": "electric field gradients and quadrupole couplings", "method": {"name": "r²SCAN", "program": "dft", "known_error": "These runs use's own PAW data, which differ from the ground state's."}, "notes": ["The gradients are for atoms at rest. Vzz is the tensor's principal value of largest size. A coupling is the size of eQVzz/h, for the isotope's tabulated quadrupole moment Q (Stone, IAEA, INDC(NDS)-0833, 2021).", "Spin–orbit coupling is left out, which can move the gradients at and beside Au. In our tests it moved some heavy elements' by next to nothing, and Bi's in Bi₂Se₃ by over half."], "caution": "Some of these results are doubtful; see the notes after them.", "structure": {"cell": {"a": 4.725, "b": 4.348, "c": 11.887}, "sites": [["Ba", "2a", 0, 0, 0], ["Ca", "2b", 0.5, 0, 0.2781], ["Ag", "2b", 0.5, 0, 0.5824], ["Au", "2a", 0, 0, 0.7231]], "relaxed_in": "r²SCAN", "starting_structure": "a calculated one from the Alexandria database"}, "values": {"sites": {"Ba": {"Vzz_1e21_V_per_m2": -1.45, "asymmetry": 0.67, "isotope": "137Ba", "quadrupole_coupling_size_MHz": 8.28, "highest_NQR_line_MHz": 4.44}, "Ca": {"Vzz_1e21_V_per_m2": 1.4, "asymmetry": 0.01, "isotope": "43Ca", "quadrupole_coupling_size_MHz": 1.38, "highest_NQR_line_MHz": 0.295}, "Ag": {"Vzz_1e21_V_per_m2": 9.24, "asymmetry": 0.51}, "Au": {"Vzz_1e21_V_per_m2": -16.6, "asymmetry": 0.72, "Vzz_axis": "along a", "isotope": "197Au", "quadrupole_coupling_size_MHz": 220, "highest_NQR_line_MHz": 119}}}, "ground_state": {"method": "r²SCAN", "program": "dft", "energy_above_hull_meV_per_atom": 53, "magnetic_order": "none"}, "notes_on_the_results": {"notes": ["By Löwdin's projections in the DFT code, Au's d orbitals hold 9.73 electrons, and dxy + dx²−y² − (dxz + dyz)/2 − dz² is 0.00, with z along the axis of Vzz. These counts move charge from anions to cations, so they compare only between sites with like neighbours, and to about 0.03 electron. A positive imbalance makes Vzz more positive, but uneven p orbitals, which aren't counted, often outweigh it.", "The gradient at Au is less sure than the known error says. Those of linear gold(I) were 11 to 38% too small, and those of square-planar gold(III) up to 1.9 mm/s off, most of all where the measured one is near zero.", "At Ba, Ca and Ag, a coarser mesh of k-points may change the gradient by up to a quarter, or by 0.04 × 10²¹ V/m² where it is small."]}, "run_times": {"this_property": ["r²SCAN single point with electric field gradients (4 atoms, 8,400 k-points): 2.0 min on 16 vCPUs (Intel Xeon).", "r²SCAN single point with electric field gradients on a coarser k-mesh as a check (4 atoms, 3,234 k-points): 2.6 min on 4 vCPUs (Intel Xeon).", "r²SCAN single point (4 atoms, 1,728 k-points): 58 s on 4 vCPUs (AMD EPYC).", "Together these used 47 vCPU-minutes."]}}